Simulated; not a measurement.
{"formula": "MgGa2GeO6", "space_group": "C2/c", "property": "Bader charges", "method": {"name": "r²SCAN, with Bader's analysis of the density", "program": "our DFT code", "known_error": "In our tests on over 100 crystals, our DFT code's and VASP's mean charges of an element differed by 0.01 e in the median, and by about 0.3 e at most, in perchlorates, where our DFT code's match a calculation with all the electrons."}, "notes": ["Sites are numbered by element in the order of the structure's list, and are given only where an element's atoms differ by 0.05 e or more.", "A Bader charge is not an oxidation state: in a salt it's usually smaller, and in an alloy it also counts how the atoms share the space.", "Our own script averages the atoms' charges, and gives any maximum of the density on a bond between two like atoms of a non-metal or metalloid to those atoms.", "The remaining notes are on the crystal's structure and ground state.", "The gap in r²SCAN is typically 20 to 30% too narrow, by our tests."], "values": {"mean_charges_e": {"Mg": 1.78, "Ga": 1.98, "Ge": 2.43, "O": -1.36}, "charges_of_unlike_sites_e": {"O1": -1.32, "O2": -1.33, "O3": -1.43}, "mean_basin_volumes_Å3": {"Mg": 5.3, "Ga": 8.0, "Ge": 8.2, "O": 14.7}}, "structure": {"cell": {"a": 9.076, "b": 10.339, "c": 5.5, "beta": 114.21}, "sites": [["Mg", "4e", 0, 0.0986, 0.25], ["Ga", "8f", 0.1383, 0.4182, 0.1787], ["Ge", "4e", 0, 0.8155, 0.25], ["O", "8f", 0.1076, 0.2434, 0.0726], ["O", "8f", 0.1174, 0.4293, 0.4961], ["O", "8f", 0.1234, 0.0747, 0.6673]], "relaxed_in": "r²SCAN", "starting_structure": "a calculated one from the Alexandria database"}, "ground_state": {"method": "r²SCAN", "program": "our DFT code", "energy_above_hull_meV_per_atom": 126, "magnetic_order": "none"}, "run_times": {"this_property": ["Our DFT code, r²SCAN single point with Bader charges (20 atoms, 175 k-points): 15 s on 16 vCPUs (AMD EPYC)."]}}